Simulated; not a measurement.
{"property": "capture of carriers at a defect's level", "host": "wurtzite GaN", "formula": "GaN", "space_group": "P6_3mc", "defect": "Mn on a site of Ga next to Zn on a site of Ga", "symbol": "Mn_Ga–Zn_Ga", "level": "(-1/-2)", "series": ["Capture at the levels of Mn_Ga–Zn_Ga in wurtzite GaN", "Capture at the (-1/-2) level of Mn_Ga in wurtzite GaN, alone and with a neighbouring defect", "Capture at the (-1/-2) level of Zn_Ga in wurtzite GaN, alone and with a neighbouring defect"], "method": "Every value is calculated by DFT, and not measured, in our plane-wave PAW DFT code. Each is under its method's name: the screened hybrid HSE06; DD-r²SCAN, which is r²SCAN with a share of 1/ε∞ = 0.184 of unscreened exact exchange; the middle-range hybrid HISS; or plain r²SCAN, whose gap is too narrow. The cell has 156 sites, on r²SCAN's lattice, with one mean-value k-point and smooth cutoffs centred on 480 eV (HSE06 and HISS) and 510 eV (DD-r²SCAN and r²SCAN). Each charge's start came from a search of many sites, shapes and spins in r²SCAN and HSE06, on an earlier build. HSE06 relaxed those starts. To find two states that a downhill path joins, one charge's structure is then given the other charge and relaxed. Each method relaxed both states at those spins, and followed each along the line through the minima, with closed shells kept unpolarised. Lower electronic states were searched for at both minima's structures, and not at the other points. The points take a looser SCF tolerance than the default, which moved a test's energy by under 0.2 meV. Where the carrier leaves its orbital on the defect, the difference of the two curves is extended as a straight line. Levels have Kumagai and Oba's correction (Phys. Rev. B 89, 195205), and count from that method's own band edges. The ions beyond the cell are added, as a second vibration that a point charge displaces, to the relaxation energies, Huang–Rhys factors, light, barriers and cross-sections. Cross-sections follow Alkauskas, Yan and Van de Walle (Phys. Rev. B 90, 075202), on each method's anharmonic curves. All take HSE06's electron–phonon coupling with the bands within 26 meV of the edge, uncorrected for the cell's charge, and a point charge's Sommerfeld factor at HSE06's harmonic mean mass. That analysis is by our own code. There is no spin–orbit coupling, dispersion term, vibrational entropy or narrowing of the gap by vibrations.", "lab_check": {"result": "This kind missed most of the marks that were set before it was compared with measurements. Only its levels passed. The figures are HSE06's, mostly for Si, Ge and GaN, and no gate oxide or silicon nitride was checked.", "levels": "Passed in HSE06 and DD-r²SCAN, and missed in the other two. 55 of 57 were found, and missed by 0.13 eV on average (10% of the gap), and by up to 0.67. DD-r²SCAN's missed by 0.13, HISS's by 0.18 and r²SCAN's by 0.28. Differences within a host missed by 0.14 eV, which is 90% of their mean size, though those over 0.2 eV had the right sign in 93% of pairs. The only three in oxides (Ga₂O₃ and ZnO) were all about 0.4 eV too shallow (34 to 71% of their depth). HSE06's gaps of GaN and AlN are 8% too narrow, and the other hybrids' 5 to 16% too wide. Oxides' gaps may be further off.", "relaxation_energies": "Missed. 20 were too large by 0.17 eV on average (53% of the measured mean), as an offset and not a factor, and the other hybrids' were larger still. In GaN about 0.07 eV of that comes from how the measured ones are defined. Changes within a host were good to 28%, and those over 0.1 eV had the right sign in 96% of pairs. Ten phonon energies were 37% too low, largely as they leave out the ions beyond the cell.", "light": "Missed. All 16 energies were too low, by 0.45 eV on average (17%; DD-r²SCAN's missed by 12% and HISS's by 11%) and by up to 1.3 in ZnO, though changes over 0.2 eV within a host all had the right sign. Ten widths in GaN were within 11% on average, but their order was unreliable.", "cross_sections": "Missed badly. 30 of 44 got a value. The 16 that release under three times their relaxation energy were off by a median factor of 10, and by up to 10⁵. The other 14 were off by a median factor of about 6,000, and by up to 10¹⁰ or more, nearly all too low, as were all 7 at attractive centres.", "barriers": "Missed. The cross-sections' own had a value for only 11, which missed by 0.02 eV on average, or as much as their size. Of the 16 classical barriers on the curves, 8 were under 0.1 eV, and the rest were 0.12 to 2.3 eV. So a high barrier or a small cross-section here doesn't show that the real capture is slow."}, "known_error": "A random sample, of 69 levels of 25 defects, was repeated in HSE06 in a cell about twice as large, at one k-point. In gaps over 2 eV the levels moved by 0.3% of the gap on average, the relaxation energies by 1.5% of their mean and the barriers by 5% of theirs. In narrower gaps those were 1.3%, 7% and 27%, the last mostly in a few cases. Cross-sections typically moved under twofold, but at worst by over 10⁵ (in Ge). By the later, fuller set of those repeats, about one in nine distances between the minima, and one in seven Huang–Rhys factors, moved by 10% or more. Searching 26 crossings in all coordinates changed their barriers by about 20% of their mean, and lowered 5 by over 0.1 eV. In a small cell, VASP's HSE06 repeated 172 sums of the two relaxation energies to 0.3% of their mean in the wider gaps, and to 0.5% in the narrower. In one more it ended in another electronic state, and was 55% higher. A barrier that rests on an extended curve is rough. Searching 61 defects again, with three times the random moves, found a lower state at 7 of their 183 stable charges (4%).", "definitions": "Q is the mass-weighted distance along the straight line from the higher charge's minimum (x = 0) to the lower's (x = 1). A charge's relaxation energy is its energy at the other's structure above its own minimum. Its phonon energy is from the cell's curvature along Q about that minimum, and its Huang–Rhys factor counts the phonons in its relaxation. A barrier on the curves is the least classical energy at which the two states meet, with the carrier at its band's edge. Tunnelling or a crossing off the line can make a real activation energy far lower, and a repulsive centre's field adds to it. Marcus's is (released − λ)²/4λ, for the mean relaxation energy λ, where the two are within twofold. A capture is inverted if it releases more than the final charge's relaxation energy. Light's energies are vertical ones, between the level and that band's edge. They're given where they lie in the gap and both charges keep the carrier on the defect, and don't show that it glows. A width is at half height, for a Gaussian. It takes one vibration along the line for all those in the cell, and so is narrower than they would give wherever soft and stiff ones both take part. A cross-section is for direct capture by many phonons alone, into one final structure, and is the coefficient over √(3kT/m), with the density-of-states mass. It leaves out capture through excited or hydrogen-like states, other vibrations, Auger capture and light, so a real one can be far larger. The carrier is taken to be in its band, though many oxides trap holes by themselves. A host's atom between the sites, with an empty site beside it, has sometimes just swung aside by about 1 Å, with its bonds whole. A small v is a vacancy.", "notes_with_values_in_HSE06_unless_they_name_another_method": ["Some of these results are doubtful; see the notes after them."], "band_gap_eV": {"HSE06": 3.21, "DD-r²SCAN": 3.69, "HISS": 4.06, "r²SCAN": 2.36}, "level_above_valence_band_eV": {"HSE06": 2.27, "DD-r²SCAN": 2.43, "HISS": 2.37, "r²SCAN": 2.06}, "distance_between_the_minima_u½Å": {"HSE06": 1.25, "DD-r²SCAN": 1.23, "HISS": 1.25, "r²SCAN": 1.19}, "longest_move_of_an_atom_Å": {"HSE06": 0.14, "DD-r²SCAN": 0.13, "HISS": 0.14, "r²SCAN": 0.13}, "part_of_each_relaxation_energy_from_ions_beyond_the_cell_eV": 0.14, "states": [{"charge": -1, "net_spin_μB": 4, "structure_in_HSE06": "One Zn lies on a 4-fold site of Ga, with 4 N at 2.02 to 2.08 Å. One Mn lies on a 4-fold site of Ga, with 4 N at 1.88 to 2.04 Å. Those two atoms are 3.12 Å apart.", "relaxation_energy_eV": {"HSE06": 0.64, "DD-r²SCAN": 0.63, "HISS": 0.68, "r²SCAN": 0.56}, "phonon_energy_meV": {"HSE06": 56, "DD-r²SCAN": 56, "HISS": 59, "r²SCAN": 53}, "Huang_Rhys_factor": {"HSE06": 10.0, "DD-r²SCAN": 10.0, "HISS": 11.0, "r²SCAN": 9.5}}, {"charge": -2, "net_spin_μB": 5, "structure_in_HSE06": "One Zn lies on a 4-fold site of Ga, with 4 N at 1.98 to 2.04 Å. One Mn lies on a 4-fold site of Ga, with 4 N at 2.03 to 2.10 Å. Those two atoms are 3.15 Å apart.", "relaxation_energy_eV": {"HSE06": 0.72, "DD-r²SCAN": 0.72, "HISS": 0.81, "r²SCAN": 0.61}, "phonon_energy_meV": {"HSE06": 54, "DD-r²SCAN": 54, "HISS": 57, "r²SCAN": 51}, "Huang_Rhys_factor": {"HSE06": 12.0, "DD-r²SCAN": 12.0, "HISS": 13.0, "r²SCAN": 11.0}}], "electron_capture": {"reaction": "Mn_Ga–Zn_Ga(-1) + e⁻ → Mn_Ga–Zn_Ga(-2)", "centre": "repulsive", "energy_released_eV": {"HSE06": 0.94, "DD-r²SCAN": 1.26, "HISS": 1.69, "r²SCAN": 0.3}, "barrier_on_the_curves_eV": {"HSE06": 0.01, "DD-r²SCAN": 0.09, "r²SCAN": 0.04}, "Marcus's_barrier_eV": {"HSE06": 0.02, "DD-r²SCAN": 0.13, "HISS": 0.3, "r²SCAN": 0.03}, "emitted_light_eV": {"HSE06": 0.21, "DD-r²SCAN": 0.54, "HISS": 0.88}, "its_width_at_0_K_eV": {"HISS": 0.56}, "absorbed_light_that_frees_the_carrier_eV": {"HSE06": 1.58, "DD-r²SCAN": 1.89, "HISS": 2.37, "r²SCAN": 0.87}, "direct_multiphonon_cross_section_at_300_K_cm²": {"HSE06": 7.8e-18, "DD-r²SCAN": 1.6e-18, "HISS": 1.6e-19, "r²SCAN": 2.3e-18}, "its_range_among_the_hybrids_in_decades": 1.7, "in_HSE06": {"coupling_eV_per_u½Å": 0.013, "coupling_taken_at": "Mn_Ga–Zn_Ga(-2)", "Sommerfeld_factor_at_300_K": 0.034, "coefficient_at_300_K_cm³_per_s": 2e-10, "cross_section_cm²": {"150 K": 3e-18, "450 K": 1.1e-17}, "its_activation_energy_near_300_K_eV": 0.03}}, "hole_capture": {"reaction": "Mn_Ga–Zn_Ga(-2) + h⁺ → Mn_Ga–Zn_Ga(-1)", "centre": "attractive", "energy_released_eV": {"HSE06": 2.27, "DD-r²SCAN": 2.43, "HISS": 2.37, "r²SCAN": 2.06}, "barrier_rests_on_an_extended_curve_in": "HSE06, HISS and r²SCAN", "barrier_on_the_curves_eV": {"DD-r²SCAN": "not found, as too few points count"}, "Marcus's_barrier_eV": {"HSE06": 0.93, "DD-r²SCAN": 1.14, "HISS": 0.88, "r²SCAN": 0.92}, "emitted_light_eV": {"HSE06": 1.63, "DD-r²SCAN": 1.8, "HISS": 1.69, "r²SCAN": 1.5}, "its_width_at_0_K_eV": {"HSE06": 0.44, "DD-r²SCAN": 0.43, "HISS": 0.44, "r²SCAN": 0.41}, "absorbed_light_that_frees_the_carrier_eV": {"HSE06": 3.0, "DD-r²SCAN": 3.15, "HISS": 3.18}, "doubts_on_the_cross_section": "In HSE06 the capture releases over three times its relaxation energy, where one vibration gives far too little, and other routes usually take over. An attractive centre often captures much faster through its hydrogen-like states.", "direct_multiphonon_cross_section_at_300_K_cm²": {"HSE06": 2.5e-22, "HISS": 7e-23, "r²SCAN": 2.1e-21}, "its_range_among_the_hybrids_in_decades": 0.6, "in_HSE06": {"coupling_eV_per_u½Å": 0.061, "coupling_taken_at": "Mn_Ga–Zn_Ga(-1)", "Sommerfeld_factor_at_300_K": 23.0, "coefficient_at_300_K_cm³_per_s": 2.5e-15, "cross_section_cm²": {"150 K": 1.6e-22, "450 K": 9.3e-22}, "its_activation_energy_near_300_K_eV": 0.06}}, "agreement_between_methods": {"the_level_lies": {"in the gap's upper half": "HSE06, DD-r²SCAN, HISS and r²SCAN"}, "the_lower_barrier_on_the_curves_is": {"the electron's": "HSE06, HISS and r²SCAN"}, "the_electron's_capture_is": {"inverted": "HSE06, DD-r²SCAN and HISS", "not inverted": "r²SCAN"}, "the_hole's_capture_is": {"inverted": "HSE06, DD-r²SCAN, HISS and r²SCAN"}, "range_of_λ_among_the_hybrids_as_percent_of_its_mean": 10}, "atoms_in_HSE06": {"orbital_that_takes_the_carrier": "By Löwdin's projections at x = 0.5 and one k-point, which can make like atoms differ, it has 43% on Mn1 (mostly d), 24% on N1 (mostly p) and 15% on N2 (mostly p), and 2% on the half of the atoms that is furthest from the defect.", "bonds_and_near_distances_that_change_most_Å_from_-1_to_-2": ["N1–Mn1 1.882 → 2.030", "N2–Mn1 1.955 → 2.096", "N1–Zn1 2.077 → 1.985", "Ga2–N2 1.958 → 1.899", "Ga3–N2 1.958 → 1.901", "Ga1–N1 1.916 → 1.866"], "columns": "atom | place at x = 0, in Å from the defect's middle | move to x = 1, in Å | moments at x = 0 and 1, in μB | Bader charges likewise", "nearest_atoms": ["Zn1 | 0.00 -0.89 -1.28 | 0.00 -0.03 0.00 | 0.00 0.01 | 1.12 1.12", "Mn1 | 0.00 0.89 1.28 | 0.00 0.04 -0.01 | 3.68 4.40 | 1.55 1.32", "N1 | 0.00 -0.93 0.79 | 0.00 -0.09 -0.10 | -0.04 0.08 | -1.57 -1.71", "N2 | 0.00 0.89 3.24 | 0.00 0.04 0.13 | -0.01 0.07 | -1.63 -1.73", "N3 | 0.00 1.01 -1.96 | 0.00 0.00 -0.01 | 0.00 0.01 | -1.68 -1.68", "N6 | -1.65 1.88 0.63 | -0.06 0.03 -0.02 | 0.08 0.07 | -1.71 -1.73", "N7 | 1.65 1.88 0.63 | 0.06 0.03 -0.02 | 0.08 0.07 | -1.71 -1.73", "Ga1 | -1.61 -1.84 1.31 | 0.03 0.00 -0.03 | 0.02 0.02 | 1.69 1.68", "Ga2 | 1.59 1.83 3.86 | -0.01 0.01 0.03 | 0.01 0.02 | 1.68 1.68", "Ga3 | -1.60 1.84 3.86 | 0.01 0.01 0.02 | 0.01 0.02 | 1.68 1.68"]}, "curves_in_HSE06": {"columns": "x | Q in u½Å | the cell's energy in eV above its own minimum, of Mn_Ga–Zn_Ga(-1) | of Mn_Ga–Zn_Ga(-2). Brackets mark a point that the curve leaves out, as one charge's electrons are changing their state there or before it, and a dash one that wasn't obtained.", "points": ["-1.86 | -2.31 | 2.626 | –", "-1.41 | -1.76 | 1.424 | (3.459)", "-0.96 | -1.20 | 0.625 | 2.403", "-0.50 | -0.63 | 0.159 | 1.365", "0.00 | 0.00 | 0.000 | 0.581", "0.25 | 0.31 | 0.035 | 0.320", "0.50 | 0.62 | 0.135 | 0.140", "0.75 | 0.93 | 0.293 | 0.034", "1.00 | 1.25 | 0.500 | 0.000", "1.50 | 1.87 | 1.039 | 0.131", "2.08 | 2.59 | 1.825 | 0.585", "2.70 | 3.36 | (2.834) | 1.384", "3.37 | 4.20 | – | 2.584"]}, "host_crystal": {"primitive_cell_Å": ["3.1839 0.0000 0.0000", "-1.5920 2.7574 0.0000", "0.0000 0.0000 5.1846"], "supercell_matrix": [[3, -1, 1], [-2, -3, 2], [1, -2, -2]], "nearest_image_Å": 12.6, "means_over_directions_in_r²SCAN": {"optical_permittivity": 5.43, "static_permittivity": 9.95, "mean_longitudinal_optical_phonon_meV": 91}, "masses_of_one_band_and_valley_in_HSE06": {"electron": {"density_of_states": 0.2, "harmonic_mean": 0.2}, "hole": {"density_of_states": 1.4, "harmonic_mean": 0.51}}}, "notes_on_the_results": {"notes_with_values_in_HSE06_unless_they_name_another_method": ["In the search for starts this pair at -2 lay above its separated parts at every Fermi level, so there it isn't bound, and would last only while they can't move."]}, "run_times": ["HSE06 relaxation and search for lower electronic states in our DFT code, 3 runs (156 atoms): 31 to 63 s each on one H100.", "HSE06 in our DFT code: both charges' relaxations, the points of both curves, and the searches for lower electronic states (156 atoms): 268 s on one H100.", "HSE06 relaxation of the perfect supercell, and band edges in the primitive cell, in our DFT code (156 atoms): 19 s on one H200.", "HSE06 electron–phonon couplings with the band edges in our DFT code (156 atoms): 152 s on one H100.", "DD-r²SCAN in our DFT code: both charges' relaxations, the points of both curves, and the searches for lower electronic states (156 atoms): 302 s on one H100.", "DD-r²SCAN relaxation of the perfect supercell, and band edges in the primitive cell, in our DFT code (156 atoms): 17 s on one H200.", "HISS in our DFT code: both charges' relaxations, the points of both curves, and the searches for lower electronic states (156 atoms): 303 s on one H100.", "HISS relaxation of the perfect supercell, and band edges in the primitive cell, in our DFT code (156 atoms): 28 s on one H200.", "r²SCAN in our DFT code: both charges' relaxations, the points of both curves, and the searches for lower electronic states (156 atoms): 1,137 s on 32 vCPUs (AMD EPYC 9755).", "r²SCAN relaxation of the perfect supercell, and band edges in the primitive cell, in our DFT code (156 atoms): 12 s on one H200."]}